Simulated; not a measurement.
{"formula": "LaPtAs", "space_group": "I4_1md", "property": "electric field gradients and quadrupole couplings", "method": {"name": "r²SCAN", "program": "dft", "known_error": "In our tests on 74 crystals, 83 quadrupole couplings of various elements lay typically 10% from the measured ones, and within 25% four times in five, though small ones can be far off."}, "notes": ["The gradients are for atoms at rest. Vzz is the tensor's principal value of largest size. A coupling is the size of eQVzz/h, for the isotope's tabulated quadrupole moment Q (Stone, IAEA, INDC(NDS)-0833, 2021).", "Spin–orbit coupling is left out, which can move the gradients at and beside Pt. In our tests it moved some heavy elements' by next to nothing, and Bi's in Bi₂Se₃ by over half."], "caution": "Some of these results are doubtful; see the notes after them.", "structure": {"cell": {"a": 4.242, "c": 15.16}, "sites": [["La", "4a", 0, 0, 0], ["Pt", "4a", 0, 0, 0.417], ["As", "4a", 0, 0, 0.5828]], "relaxed_in": "r²SCAN", "starting_structure": "a calculated one from the Alexandria database"}, "values": {"sites": {"La": {"Vzz_1e21_V_per_m2": -1.98, "asymmetry": 0.35, "isotope": "139La", "quadrupole_coupling_size_MHz": 9.88, "highest_NQR_line_MHz": 2.09}, "Pt": {"Vzz_1e21_V_per_m2": null}, "As": {"Vzz_1e21_V_per_m2": -8.47, "asymmetry": 0.31, "Vzz_axis": "at right angles to c", "isotope": "75As", "quadrupole_coupling_size_MHz": 63.7, "highest_NQR_line_MHz": 32.3}}}, "ground_state": {"method": "r²SCAN", "program": "dft", "energy_above_hull_meV_per_atom": 26, "magnetic_order": "none"}, "notes_on_the_results": {"notes": ["In 10²¹ V/m², Vzz comes out as +42.7 (asymmetry 0.01) at Pt. That isn't given as a value, since it's what is left of large parts that cancel, on which our codes have disagreed.", "By Löwdin's projections, As's p orbital along the axis of Vzz holds 1.36 electrons, and the two across it 1.23 each on average. These counts move charge from anions to cations, so they compare only between sites with like neighbours, and to about 0.03 electron. In our tests an imbalance of under 0.2 electron followed the gradient poorly.", "At La, a coarser mesh of k-points may change the gradient by up to a quarter, or by 0.04 × 10²¹ V/m² where it is small.", "The remaining notes are on the crystal's structure and ground state.", "The crystal lies 26 meV per atom above another structure of this formula, one built by analogy with a form of SmPtAs, in space group P6_3/mmc."]}, "run_times": {"this_property": ["r²SCAN single point with electric field gradients (6 atoms, 3,087 k-points): 32 s on 16 vCPUs (Intel Xeon).", "r²SCAN single point with electric field gradients (6 atoms, 1,728 k-points): 1.7 min on 4 vCPUs (Intel Xeon).", "r²SCAN single point (6 atoms, 800 k-points): 38 s on 4 vCPUs (Intel Xeon).", "Together these used 18 vCPU-minutes."]}}